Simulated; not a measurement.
{"title": "H₂O replacing H on (*C)₃CH, on diamond(111), with one H on each top C atom", "sort": "exchange of an end group", "process": "chemical etching, by neutral molecules or atoms in a vacuum, with no ions, light or solvent", "equation": "(*C)₃CH + H₂O(g) → (*C)₃C(OH) + H₂(g)", "notation": "A star marks an atom that is bound to the rest of the solid, a dot a dangling bond, and (g) one molecule or atom in the gas.", "surface": "diamond(111), with one H on each top C atom.", "molecules": ["H₂O, water"], "series": [{"series": "A molecule breaks one of a surface atom's bonds (the proton's relay: none; the surface: diamond(111), with one H on each top C atom; the site: 1; the bond: to H; the atom's end groups: H; the atom's bonds to the solid: 3)", "what_changes": "the etchant", "here": "H₂O"}, {"series": "A molecule breaks one of a surface atom's bonds (the etchant: H₂O; the surface: diamond(111), with one H on each top C atom; the site: 1; the bond: to H; the atom's end groups: H; the atom's bonds to the solid: 3)", "what_changes": "the proton's relay", "here": "none"}, {"series": "A molecule breaks one of a surface atom's bonds (the etchant: H₂O; the proton's relay: none; the atom's end groups: H; the atom's bonds to the solid: 3; the kind of bond: an end group's)", "what_changes": "the surface and its site", "here": "diamond(111), with one H on each top C atom; site 1; (*C)₃CH; bond to H"}], "method": {"slab": "The slab was cut from the bulk crystal, with 3 bilayers and an H-capped back. The lowest bilayer and its H are held. For this record DFT relaxed all but the 48 held atoms of the slab's 128 (C₉₆H₃₂), in a periodic cell of 10.06 by 10.06 Å at 120° (0.88 nm²) that is 22.5 Å high.", "dft": "Plane-wave PAW DFT, with a cutoff of 540 eV (around which the plane waves fade out), a 2×2 mesh of k-points shifted from Γ by 0.5 and 0.5 of a step, Gaussian smearing of 0.01 eV and a dipole correction. Each gas is one molecule in a box, at the same cutoff. Structures were converged on r²SCAN+rVV10's own forces, to 0.03 eV/Å unless a doubt says otherwise, by our optimiser, in which a learned potential only chooses the next point. Each energy is then a single point with a search for lower electronic states, magnetic ones included. The values in HSE06-D3(BJ), rev-vdW-DF2 and RPBE are such single points on r²SCAN+rVV10's structures, and not those methods' own minima or saddles. RPBE has no dispersion term, so can put a state that dispersion binds, as it does a large adsorbed molecule, far too high.", "search": "Paths were searched with the potential PET-MAD (PET-MAD-S 1.6, learned from r²SCAN without spin), with D3(BJ) added. From 1 choice of reacting atoms it relaxed 106 poses with the bonds half made, tried to climb from 14 of them to saddles, and drove the bonds from 10 other starts, and found 19 paths, repeats included. 5 of the lowest paths were then tried in DFT. The record gives one that runs downhill from the gas if there is one, and otherwise the lowest, preferring those without side reactions. Each saddle has a negative curvature in DFT, and was followed down on both sides. A lower path, or another reaction altogether, may exist. Any barrier between the gas and the path's start wasn't searched for in DFT. Beside those counts, a second search from 31 new starts, with another learned potential, offered DFT two further paths. The lowest product was also sought by a second search, from new starts.", "clusters": "A value “on a cluster” is the slab's in HSE06-D3(BJ), plus the named method's less HSE06-D3(BJ)'s on C4H12O, which is cut from each structure around the reacting atoms, with H on its 9 cut bonds. A gas is its own cluster. Those runs are the DFT code's, all-electron and scalar-relativistic, with the functionals in x2c-TZVPPall with added diffuse functions, and with no counterpoise correction. CCSD(T) is on restricted Hartree–Fock orbitals, with a frozen core and frozen natural orbitals, in x2c-TZVPPall, and MP2 adds the step to x2c-QZVPPall with diffuse functions, without extrapolating. Whatever the cluster leaves out, such as most of a molecule's binding by dispersion, stays the hybrid's. As a test of the cut, the change from r²SCAN+rVV10 to HSE06-D3(BJ) in the reaction energy differs by 0.02 eV between cluster and slab, or 2% of that value.", "zero_point_terms": "They are harmonic, from the vibrations of 8 atoms at and around the reacting bonds, with all the others held.", "warnings": "The optimiser's points go through the program's interface for dynamics, which can warn of a trajectory's energy whenever the search jumps to an unrelated structure. A real change of electronic state at a given structure shows against its single point, and is then listed as a doubt."}, "known_errors": ["Where 17 saddles from the same search were set against experiments, mostly for small molecules on silicon and metals, r²SCAN+rVV10's energy from the gas was off by 0.38 eV on average (70% of their mean size), and too low in 16. Against seven measured activation energies of eliminations from silanes, halodisilanes and germanes in the gas, r²SCAN+rVV10 with zero-point terms was off by 0.18 eV on average (8%), and missed our mark on the changes between like reactions (0.28 eV off, or about 100% of their mean size). On those molecules ωB97M-V (7%) and CCSD(T) (5%) met our marks. The highest step of one atom's removal didn't predict the measured activation energies of eight whole etches of Si and SiO₂, and missed our mark. Three of those, all by halogens or their atoms, had a stage for which no path to a stable product was found, and the other five were off by 0.8 eV on average (about 80%).", "In a random 44 steps with a whole barrier, a harder search from another seed moved that by a mean 0.04 eV (3%), and lowered no highest saddle by over 0.05 eV, but in two it found only a barrier 0.3 or 0.5 eV (5 or 48%) higher. Of eight with a partial or stray path, it lowered one by 1.05 eV (75% of those barriers' mean). Of 11 with no barrier, it gave a saddle in one. ", "Energies are electronic ones, extrapolated to no smearing, with no zero-point, thermal or entropy terms and no spin–orbit coupling. They hold for this slab and coverage, and the slab's size wasn't varied for this case."], "reacting_bonds": {"mechanism_searched": "The reacting C atom gains OH, and the H atom from which it parts gains H.", "site_and_mechanism": "directly", "bonds_to_form": ["C81–O129", "H113–H130"], "bonds_to_break": ["O129–H130", "C81–H113"]}, "outcome": "One saddle was found on the path.", "values": [{"quantity": "barrier", "definition": "The energy of the saddle less that of the path's start.", "eV": {"r²SCAN+rVV10": 4.09, "CCSD(T) on a cluster": null, "HSE06-D3(BJ)": 4.45, "rev-vdW-DF2": 3.91, "RPBE": 4.03, "ωB97M-V on a cluster": null}, "agreement": "The slab's 3 methods with dispersion span 0.54 eV, or 13% of r²SCAN+rVV10's value.", "zero_point_term_to_add_eV": {"r²SCAN+rVV10": -0.3}}, {"quantity": "saddle's energy from the gas", "definition": "The energy of the saddle less that of the reactants apart. It's negative where the saddle lies below the gas's level.", "eV": {"r²SCAN+rVV10": 3.97, "CCSD(T) on a cluster": null, "HSE06-D3(BJ)": 4.34, "rev-vdW-DF2": 3.81, "RPBE": 4.07, "ωB97M-V on a cluster": null}, "agreement": "The slab's 3 methods with dispersion agree on the sign, and span 0.53 eV, or 13% of r²SCAN+rVV10's value. RPBE, without dispersion, has the same sign as r²SCAN+rVV10.", "zero_point_term_to_add_eV": {"r²SCAN+rVV10": -0.27}}, {"quantity": "reverse barrier", "definition": "The energy of the saddle less that of the path's end.", "eV": {"r²SCAN+rVV10": 3.19, "CCSD(T) on a cluster": null, "HSE06-D3(BJ)": 3.44, "rev-vdW-DF2": 3.06, "RPBE": 2.89, "ωB97M-V on a cluster": null}, "agreement": "The slab's 3 methods with dispersion span 0.38 eV, or 12% of r²SCAN+rVV10's value.", "zero_point_term_to_add_eV": {"r²SCAN+rVV10": -0.12}}, {"quantity": "largest rise", "definition": "Each method's own largest rise from one state to a later one, between the reactants and the products, among the states that it calculated. In r²SCAN+rVV10 it's from the path's start to the saddle.", "eV": {"r²SCAN+rVV10": 4.09, "CCSD(T) on a cluster": null, "HSE06-D3(BJ)": 4.45, "rev-vdW-DF2": 3.91, "RPBE": 4.07, "ωB97M-V on a cluster": null}, "agreement": "The slab's 3 methods with dispersion span 0.54 eV, or 13% of r²SCAN+rVV10's value.", "zero_point_term_to_add_eV": {"r²SCAN+rVV10": -0.3}}, {"quantity": "adsorption energy", "definition": "The energy of the path's start less that of the reactants apart. It's negative where the gas binds, before it reacts. Only places near the reacting sites were searched.", "eV": {"r²SCAN+rVV10": -0.13, "CCSD(T) on a cluster": -0.1, "HSE06-D3(BJ)": -0.11, "rev-vdW-DF2": -0.1, "RPBE": 0.04, "ωB97M-V on a cluster": -0.1}, "agreement": "The slab's 3 methods with dispersion agree on the sign, and span 0.03 eV, or 23% of r²SCAN+rVV10's value. RPBE, without dispersion, has the opposite sign to r²SCAN+rVV10.", "zero_point_term_to_add_eV": {"r²SCAN+rVV10": 0.02}}, {"quantity": "reaction energy", "definition": "The energy of the products apart less that of the reactants apart. It's negative where the step releases energy. The surface after was relaxed from this path's end, and may not be in its lowest form.", "eV": {"r²SCAN+rVV10": 0.83, "CCSD(T) on a cluster": 0.93, "HSE06-D3(BJ)": 0.97, "rev-vdW-DF2": 0.81, "RPBE": 1.17, "ωB97M-V on a cluster": 0.91}, "agreement": "The slab's 3 methods with dispersion agree on the sign, and span 0.16 eV, or 19% of r²SCAN+rVV10's value. RPBE, without dispersion, has the same sign as r²SCAN+rVV10.", "zero_point_term_to_add_eV": {"r²SCAN+rVV10": -0.22}}, {"quantity": "reaction energy before anything leaves", "definition": "The energy of the path's end less that of the reactants apart.", "eV": {"r²SCAN+rVV10": 0.77, "CCSD(T) on a cluster": 0.86, "HSE06-D3(BJ)": 0.9, "rev-vdW-DF2": 0.75, "RPBE": 1.18, "ωB97M-V on a cluster": 0.85}, "agreement": "The slab's 3 methods with dispersion agree on the sign, and span 0.15 eV, or 19% of r²SCAN+rVV10's value. RPBE, without dispersion, has the same sign as r²SCAN+rVV10.", "zero_point_term_to_add_eV": {"r²SCAN+rVV10": -0.15}}, {"quantity": "desorption energy of what leaves", "definition": "The energy of the products apart less that of the path's end. It includes the surface's relaxation afterwards, and no barrier to it was searched for.", "eV": {"r²SCAN+rVV10": 0.06, "CCSD(T) on a cluster": 0.06, "HSE06-D3(BJ)": 0.07, "rev-vdW-DF2": 0.06, "RPBE": -0.01, "ωB97M-V on a cluster": 0.06}, "agreement": "The slab's 3 methods with dispersion agree on the sign, and span 0.01 eV.", "zero_point_term_to_add_eV": {"r²SCAN+rVV10": -0.06}}], "rate_constants": {"about": "log₁₀ of rates in s⁻¹ over one saddle at one site, by harmonic transition-state theory. Each takes its method's energies, and r²SCAN+rVV10's quantum vibrations of the atoms that the zero-point terms cover, with those under 50 cm⁻¹ raised to that. The spread is that of the methods with dispersion. It isn't the whole error, since tunnelling, other paths, anharmonic motion and the other atoms' entropy are left out. None is given where a barrier is too low for the theory, or from a molecule that the method binds by under 3kT. They haven't been checked against measurements, and aren't rates of growth or etching.", "tables": [{"of": "From the gas over the saddle. It's for a free site and an ideal gas at 1 Torr, and holds while adsorbed molecules mostly desorb again. None is given where they would mostly fill the site.", "rates": [{"celsius": 25, "log10_per_second": {"r²SCAN+rVV10": -58.7, "HSE06-D3(BJ)": -65.0, "rev-vdW-DF2": -56.0, "RPBE": -60.4}, "spread_in_decades": 9.0}, {"celsius": 250, "log10_per_second": {"r²SCAN+rVV10": -31.5, "HSE06-D3(BJ)": -35.1, "rev-vdW-DF2": -29.9, "RPBE": -32.4}, "spread_in_decades": 5.2}, {"celsius": 600, "log10_per_second": {"r²SCAN+rVV10": -16.7, "HSE06-D3(BJ)": -18.8, "rev-vdW-DF2": -15.7, "RPBE": -17.2}, "spread_in_decades": 3.1}]}, {"of": "From the path's start over the saddle. The molecule can desorb instead, so this doesn't rank gases by how readily they react.", "rates": [{"celsius": 25, "log10_per_second": {"r²SCAN+rVV10": -52.3, "HSE06-D3(BJ)": -58.3, "rev-vdW-DF2": -49.2, "RPBE": null}, "spread_in_decades": 9.1}]}]}, "notes": ["A separate search over sites and conformers found no product of this equation alone that lies more than 0.05 eV below this path's.", "CCSD(T) on a cluster gave no energy for the saddle. A closed shell or a doublet on the cluster can't stand for the slab's spin.", "ωB97M-V on a cluster gave no energy for the saddle. A closed shell or a doublet on the cluster can't stand for the slab's spin."], "states": {"about": "All of these are r²SCAN+rVV10's, unless a key names another method. An atom's number is its place in the cell, and a bonded neighbour is any atom within about 1.3 times the sum of the covalent radii, which at a saddle can be a mere contact. Energies count from the surface before the step, with any arriving gas far away. An imaginary wavenumber is from DFT's curvature along a direction that the optimiser's model gave, so its size is a lower limit. Stiff vibrations are the harmonic ones above 1300 cm⁻¹, of the atoms around the reacting bonds alone. Atoms' moments are Hirshfeld's. A slab's gap and edges are those of the whole thin slab at its k-points, surface states and underside included, so they aren't the material's own. Those points omit Γ, so they can overstate even the slab's gap, and serve only to compare states. Where a molecule has no bound empty level, its LUMO is a state of its box. The dipole is the whole cell's, and is positive where its positive end is on top.", "in_order": [{"state": "the surface before the step", "is": "a minimum", "lengths_Å": {"C81–H113": 1.1}, "stiff_vibrations_per_cm": [1312, 1316, 2922], "bonded_neighbours_Å": {"C81": "H113 1.10, C80 1.53, C65 1.53, C77 1.53", "H113": "C81 1.10"}, "bader_charges_e": {"C81": 0.02, "H113": -0.04}, "gap_eV": {"r²SCAN+rVV10": 3.38, "HSE06-D3(BJ)": 3.79}, "band_edges_from_the_vacuum_eV": {"r²SCAN+rVV10": {"highest_filled": -3.97, "lowest_empty": -0.59}, "HSE06-D3(BJ)": {"highest_filled": -4.4, "lowest_empty": -0.61}}, "dipole_e_Å": -0.02}, {"state": "the arriving gas", "is": "a molecule of H₂O", "lengths_Å": {"O129–H130": 0.96}, "stiff_vibrations_per_cm": [1642, 3811, 3913], "bonded_neighbours_Å": {"O129": "H130 0.96, H131 0.96", "H130": "O129 0.96"}, "bader_charges_e": {"O129": -1.13, "H130": 0.57}, "homo_lumo_gap_eV": {"r²SCAN+rVV10": 7.22, "HSE06-D3(BJ)": 7.97}}, {"state": "the path's start", "is": "a minimum", "energy_eV": -0.13, "lengths_Å": {"C81–O129": 3.93, "H113–H130": 2.06, "O129–H130": 0.96, "C81–H113": 1.11}, "stiff_vibrations_per_cm": [1302, 1635, 2877, 3774, 3884], "bonded_neighbours_Å": {"C81": "H113 1.11, C65 1.53, C80 1.53, C77 1.53", "H113": "C81 1.11", "O129": "H131 0.96, H130 0.96", "H130": "O129 0.96"}, "bader_charges_e": {"C81": 0.02, "H113": -0.07, "O129": -1.15, "H130": 0.56, "sum over the atoms from the gas": -0.02}, "gap_eV": {"r²SCAN+rVV10": 3.19, "HSE06-D3(BJ)": 3.58}, "dipole_e_Å": 0.05}, {"state": "the saddle", "is": "a saddle", "energy_eV": 3.97, "lengths_Å": {"C81–O129": 2.65, "H113–H130": 1.34, "O129–H130": 1.02, "C81–H113": 3.55}, "angles_deg": {"H130–O129–C81": 93, "H113–C81–O129": 41, "O129–H130–H113": 175, "C81–H113–H130": 50}, "imaginary_wavenumber_per_cm": 119, "stiff_vibrations_per_cm": [1584, 2586, 3776], "bonded_neighbours_Å": {"C81": "C65 1.48, C80 1.48, C77 1.48", "H113": "none", "O129": "H131 0.97, H130 1.02", "H130": "O129 1.02"}, "bader_charges_e": {"C81": -0.01, "H113": -0.32, "O129": -1.17, "H130": 0.53}, "moments_muB": {"cell": 0.0, "H113": -0.36, "C81": 0.35}, "gap_eV": {"r²SCAN+rVV10": 0.62, "HSE06-D3(BJ)": 0.93}, "dipole_e_Å": -0.44}, {"state": "the path's end", "is": "a minimum", "energy_eV": 0.77, "lengths_Å": {"C81–O129": 1.44, "H113–H130": 0.74, "O129–H130": 2.62, "C81–H113": 4.52}, "stiff_vibrations_per_cm": [1336, 3797, 4371], "bonded_neighbours_Å": {"C81": "O129 1.44, C80 1.54, C65 1.54, C77 1.54", "H113": "H130 0.74", "O129": "H131 0.96, C81 1.44", "H130": "H113 0.74"}, "bader_charges_e": {"C81": 0.47, "H113": -0.03, "O129": -1.12, "H130": 0.02}, "gap_eV": {"r²SCAN+rVV10": 3.43, "HSE06-D3(BJ)": 3.84}, "dipole_e_Å": -0.1}, {"state": "the surface after the step", "is": "a minimum", "lengths_Å": {"C81–O129": 1.44}, "stiff_vibrations_per_cm": [1340, 3797], "bonded_neighbours_Å": {"C81": "O129 1.44, C80 1.54, C77 1.54, C65 1.54", "O129": "H131 0.96, C81 1.44"}, "bader_charges_e": {"C81": 0.48, "O129": -1.12}, "gap_eV": {"r²SCAN+rVV10": 3.41, "HSE06-D3(BJ)": 3.83}, "band_edges_from_the_vacuum_eV": {"r²SCAN+rVV10": {"highest_filled": -4.1, "lowest_empty": -0.69}, "HSE06-D3(BJ)": {"highest_filled": -4.55, "lowest_empty": -0.72}}, "dipole_e_Å": -0.09}, {"state": "the leaving gas", "is": "a molecule of H₂", "lengths_Å": {"H113–H130": 0.74}, "stiff_vibrations_per_cm": [4429], "bonded_neighbours_Å": {"H113": "H130 0.74", "H130": "H113 0.74"}, "bader_charges_e": {"H113": 0.0, "H130": 0.0}, "homo_lumo_gap_eV": {"r²SCAN+rVV10": 10.91, "HSE06-D3(BJ)": 11.49}}]}, "structures": {"about": "Positions in Å of the reacting groups and the atoms that hold them, with the vacuum along +z. The minima and saddles are r²SCAN+rVV10's. The slab is periodic in its plane, so two bonded atoms may be printed a cell apart.", "the path's start": "C65 2.52 5.81 11.21; C77 0.00 5.81 11.22; C80 1.26 3.63 11.21; C81 1.26 5.08 11.70; H113 1.27 5.08 12.80; O129 -0.35 6.03 15.15; H130 0.27 5.67 14.51; H131 0.03 5.83 16.00", "the saddle": "C65 2.51 5.81 11.24; C77 0.00 5.81 11.24; C80 1.26 3.63 11.24; C81 1.26 5.08 11.54; H113 3.03 4.08 14.45; O129 0.98 5.21 14.17; H130 1.86 4.73 14.34; H131 0.63 5.44 15.04", "the path's end": "C65 2.52 5.81 11.22; C77 0.00 5.81 11.22; C80 1.26 3.63 11.22; C81 1.26 5.08 11.72; H113 3.35 3.89 15.55; O129 1.27 4.99 13.15; H130 2.90 4.10 15.00; H131 1.10 5.87 13.51"}, "run_times": ["search for the step's paths with the learned potential PET-MAD and D3(BJ) (131 atoms): 3,255 s on 16 vCPUs (AMD EPYC).", "starts for a second search with the learned potential PET-MAD and D3(BJ) (131 atoms): 272 s on 8 vCPUs (Intel Xeon).", "searches for saddles and their ends with a learned potential, and not DFT (131 atoms): 37 s on one shared H100.", "single points on a second search's paths with the learned potential PET-MAD and D3(BJ) (131 atoms): 89 s on 4 vCPUs (AMD EPYC).", "r²SCAN+rVV10 relaxation, with the learned potential PET-MAD choosing the steps, 8 runs (128 to 131 atoms): 31 to 264 s each on 16 vCPUs (AMD EPYC, AMD EPYC 9755, Intel Xeon).", "r²SCAN+rVV10 single point, with a search for lower electronic states, 14 runs (128 to 131 atoms): 58 to 258 s each on 16 vCPUs (AMD EPYC, Intel Xeon, Intel Xeon 6975P-C).", "r²SCAN+rVV10 relaxation of a molecule in the DFT code, with the learned potential PET-MAD choosing the steps, 2 runs (2 to 3 atoms): 9 to 24 s each on 8 vCPUs (AMD EPYC, AMD EPYC 9755).", "r²SCAN+rVV10 single point of a molecule in the DFT code, with a search for lower electronic states, 2 runs (2 to 3 atoms): 13 to 46 s each on 8 vCPUs (AMD EPYC, Intel Xeon).", "r²SCAN+rVV10 search for saddles and their ends in the DFT code, with the learned potential PET-MAD choosing the steps, 2 runs (131 atoms): 914 to 8,117 s each on 16 vCPUs (AMD EPYC, Intel Xeon).", "search for the lowest product with the learned potential PET-MAD and D3(BJ) (131 atoms): 216 s on 16 vCPUs (AMD EPYC).", "first guesses at the step's saddles with the learned potential PET-MAD and D3(BJ) (131 atoms): 307 s on 16 vCPUs (AMD EPYC).", "relaxations with a learned potential, and not DFT (129 atoms): 27 s on one shared H100.", "checks of the proposed structures with the learned potential PET-MAD and D3(BJ) (131 atoms): 20 s on 8 vCPUs (Intel Xeon).", "rev-vdW-DF2 single point of a molecule in the DFT code, with a search for lower electronic states, 2 runs (2 to 3 atoms): 9 to 28 s each on 8 vCPUs (AMD EPYC, Intel Xeon).", "RPBE single point of a molecule in the DFT code, with a search for lower electronic states, 2 runs (2 to 3 atoms): 6 to 15 s each on 8 vCPUs (AMD EPYC, Intel Xeon).", "HSE06-D3(BJ) single point of a molecule in the DFT code, with a search for lower electronic states, 2 runs (2 to 3 atoms): 11 to 26 s each on 8 vCPUs (AMD EPYC, Intel Xeon).", "rev-vdW-DF2 single point, with a search for lower electronic states (128 atoms): 137 s on 16 vCPUs (AMD EPYC).", "RPBE single point, with a search for lower electronic states (128 atoms): 62 s on 16 vCPUs (Intel Xeon).", "HSE06-D3(BJ) single point, with a search for lower electronic states (128 atoms): 233 s on 16 vCPUs (AMD EPYC).", "rev-vdW-DF2 single points on 4 structures in the DFT code, with a search for lower electronic states (131 atoms): 204 s on 16 vCPUs (AMD EPYC).", "RPBE single points on 4 structures in the DFT code, with a search for lower electronic states (131 atoms): 154 s on 16 vCPUs (AMD EPYC).", "HSE06-D3(BJ) single points on 4 structures in the DFT code, with a search for lower electronic states (131 atoms): 2,479 s on 16 vCPUs (Intel Xeon).", "r²SCAN+rVV10 force constants by finite differences in the DFT code, 5 runs (128 to 131 atoms): 293 to 920 s each on 16 vCPUs (AMD EPYC, Intel Xeon).", "r²SCAN+rVV10 force constants by finite differences in the DFT code, 2 runs (2 to 3 atoms): 32 to 69 s each on 8 vCPUs (AMD EPYC, Intel Xeon).", "single points of a molecule or a capped cluster in HSE06-D3(BJ), ωB97M-V, r²SCAN+rVV10, in a triple-zeta basis, in the DFT code, 6 runs (2 to 17 atoms): 2 to 77 s each on 8 vCPUs (AMD EPYC, Intel Xeon).", "CCSD(T) of a molecule or a capped cluster in a triple-zeta basis, with MP2 in a quadruple-zeta one, in the DFT code, 6 runs (2 to 17 atoms): 3 to 463 s each on 8 vCPUs (AMD EPYC, Intel Xeon)."]}